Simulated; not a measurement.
{"material": "amorphous Si₇₉Al₂₁ oxynitride with 70% N", "family": "silicate glasses and oxynitrides", "design": {"base": "Si", "second": "Al", "second_percent": 21, "third": null, "third_percent": 0, "fourth": null, "fourth_percent": 0, "nitrogen": 70}, "nominal_atomic_percent": {"Al": 8.74, "N": 40.88, "O": 17.52, "Si": 32.87}, "method": "One cell of this glass, which learned potentials quenched from the melt and DFT then relaxed. One cell's values scatter about the glass's. Springs kept the hot anions from pairing. So fast a quench leaves more disorder than a real glass has, and the composition may really crystallise or unmix. VASP then calculated the cells in r²SCAN+rVV10 at one k-point, without spin. A learned potential proposes how the ions follow a strain or a field, and directions in which it slides are pinned. That can leave one cell's modulus a fifth too high. The moduli are Voigt's averages, an upper bound. Neighbours are counted within 1.32 times the cation's usual distance to its three nearest anions, and their means are over the cations. The mean bond length averages each kind of bond's median. The formation energy is from the elements' crystals and molecules, with no correction. The electrons' responses are plain r²SCAN's. The spectrum is of independent electrons on a finer mesh, with the empty bands raised by HSE06's shift. Tauc's line is fitted where α is 30,000 to 200,000 per cm, and no gap is given where it ends well below the cells' lowest transitions. The index is at 633 nm, from ε∞ in a finite field, with that spectrum's dispersion.", "check_against_measurements": {"summary": "Against measurements on dense films and bulk glasses of oxides and oxynitrides, this method's mean error, and its root-mean-square error in a change, were: density 1% low and 5% (45 cases); Young's modulus 18% low and 21% (29 cases); index 1% high and 3% (34 cases); dielectric constant κ 3% low and 37% (76 cases); Tauc gap 13% low and 23% (31 cases, and 1 with no value). Over amorphous materials of all sorts, they were 1% high and 2% for 50 bond lengths, and 1% high and 13% for 53 coordination numbers. No formation energy or thermal conductivity was compared.", "properties": {"density": {"bar": "met", "least_change_taken_as_resolved": "12%"}, "Young's modulus": {"bar": "missed, with an error in a change of 21% (23% among films), against a bar of 11% and 64% for predicting no change", "least_change_taken_as_resolved": "26%"}, "refractive index": {"bar": "missed, with an error in a change of 4.1% among films, against a bar of 3.5% and 19% for predicting no change", "least_change_taken_as_resolved": "7%"}, "dielectric constant κ": {"bar": "missed, with an error in a change of 37% (45% among films), against a bar of 15% and 90% for predicting no change", "least_change_taken_as_resolved": "45%"}, "Tauc gap": {"bar": "missed, with an error in a change of 23%, against a bar of 9% and 39% for predicting no change", "least_change_taken_as_resolved": "26%"}, "mean bond length": {"bar": "missed, with an error in a change of 2.7% among films, against a bar of 2% and 22% for predicting no change", "least_change_taken_as_resolved": "4%"}, "mean coordination number": {"bar": "missed, with an error in a change of 13% (15% among films), against a bar of 10% and 69% for predicting no change", "least_change_taken_as_resolved": "17%"}}}, "atoms_in_the_cell": {"Al": 9, "N": 41, "O": 18, "Si": 33}, "density_g_per_cm3": 2.949, "youngs_modulus_gpa": 215.232, "mean_coordination": 4.024, "mean_bond_length_angstrom": 1.747, "formation_energy_ev_per_atom": -1.646, "static_dielectric_constant": 7.809, "refractive_index": 1.895, "tauc_gap_ev": 5.089, "bulk_modulus_gpa": 141.687, "shear_modulus_gpa": 86.312, "electronic_dielectric_constant": 3.506, "hse06_gap_between_levels_at_gamma_ev": 4.604, "failures": [], "structure_from_the_learned_potential": {"cubic_cell_side_angstrom": 10.468, "positions_angstrom": {"Al": [[0.963, 9.719, 0.5], [3.869, 10.243, 10.201], [4.473, 4.654, 3.632], [5.669, 9.862, 2.293], [1.268, 5.117, 2.978], [0.504, 2.773, 6.887], [9.456, 9.335, 6.284], [1.386, 7.763, 8.369], [0.339, 6.053, 5.737]], "N": [[7.191, 10.413, 3.181], [0.002, 4.662, 7.036], [0.491, 7.632, 6.613], [8.313, 7.025, 2.363], [1.632, 2.695, 0.804], [9.539, 1.753, 2.109], [6.845, 8.577, 9.189], [5.726, 7.28, 6.921], [9.334, 9.153, 8.224], [6.648, 6.984, 4.219], [5.543, 4.631, 7.781], [5.761, 5.379, 2.225], [5.571, 0.119, 0.463], [9.69, 1.52, 7.381], [5.804, 2.576, 9.587], [8.095, 6.328, 8.03], [8.498, 4.626, 0.945], [8.106, 9.729, 0.878], [1.659, 6.061, 4.463], [10.267, 5.271, 9.419], [9.243, 5.848, 4.793], [5.55, 9.246, 5.019], [2.15, 9.281, 7.574], [0.592, 6.014, 1.509], [7.038, 4.803, 5.862], [0.309, 0.618, 9.832], [7.863, 4.08, 3.256], [4.617, 3.42, 5.127], [4.28, 6.665, 4.134], [4.206, 2.206, 1.497], [8.074, 0.13, 5.881], [7.209, 2.019, 1.434], [2.273, 6.002, 8.461], [6.805, 2.272, 6.943], [2.804, 8.772, 4.947], [3.698, 0.7, 6.135], [1.401, 8.147, 10.178], [3.767, 4.27, 10.049], [7.849, 0.857, 9.199], [1.363, 3.065, 8.546], [2.665, 10.295, 1.049]], "O": [[2.3, 7.835, 2.492], [1.887, 2.74, 5.789], [0.407, 10.024, 5.522], [3.127, 6.392, 0.712], [3.012, 0.92, 9.065], [3.914, 2.795, 7.586], [4.669, 6.979, 9.312], [8.961, 2.927, 5.349], [10.329, 8.992, 1.765], [4.533, 9.553, 8.521], [3.026, 4.391, 2.492], [8.243, 3.647, 8.66], [1.863, 1.416, 3.081], [8.491, 8.526, 4.856], [0.409, 3.645, 3.111], [4.206, 0.177, 3.297], [8.995, 7.307, 10.417], [5.342, 8.213, 1.993]], "Si": [[8.325, 7.068, 4.104], [5.531, 6.911, 2.887], [3.274, 10.457, 7.669], [5.406, 8.088, 8.422], [7.215, 2.355, 8.624], [6.644, 5.809, 7.216], [8.94, 8.295, 1.352], [1.42, 1.902, 9.725], [5.891, 3.618, 6.337], [8.357, 4.388, 4.841], [9.495, 0.406, 8.685], [8.426, 3.14, 1.932], [7.492, 5.376, 2.156], [1.465, 8.945, 6.061], [1.127, 4.747, 8.468], [4.005, 10.003, 4.887], [3.137, 0.926, 2.191], [8.181, 0.653, 1.962], [9.792, 5.663, 0.481], [3.174, 3.528, 1.04], [7.236, 9.797, 4.728], [1.763, 7.2, 1.067], [8.393, 7.864, 8.841], [3.453, 5.943, 9.676], [9.14, 4.926, 8.213], [0.705, 2.302, 2.304], [2.647, 7.331, 3.998], [4.685, 3.583, 8.794], [3.441, 2.48, 6.041], [5.702, 1.89, 0.677], [8.348, 1.701, 6.313], [5.457, 7.532, 5.268], [7.046, 10.061, 10.051]]}}, "structure_relaxed_by_dft": {"cubic_cell_side_angstrom": 10.459, "positions_angstrom": {"Al": [[0.958, 9.713, 0.501], [3.866, 10.233, 10.199], [4.469, 4.642, 3.629], [5.654, 9.852, 2.309], [1.264, 5.119, 2.981], [0.501, 2.774, 6.876], [9.462, 9.303, 6.278], [1.404, 7.758, 8.355], [0.331, 6.059, 5.735]], "N": [[7.188, 10.395, 3.175], [10.458, 4.662, 7.032], [0.473, 7.652, 6.61], [8.291, 7.019, 2.355], [1.627, 2.704, 0.805], [9.534, 1.754, 2.106], [6.843, 8.567, 9.194], [5.719, 7.282, 6.92], [9.319, 9.154, 8.213], [6.642, 6.967, 4.222], [5.53, 4.628, 7.767], [5.742, 5.366, 2.21], [5.568, 0.114, 0.473], [9.681, 1.525, 7.377], [5.795, 2.573, 9.582], [8.088, 6.325, 8.027], [8.49, 4.619, 0.939], [8.124, 9.72, 0.868], [1.654, 6.06, 4.469], [10.262, 5.261, 9.416], [9.234, 5.842, 4.785], [5.55, 9.237, 5.004], [2.171, 9.273, 7.558], [0.58, 6.017, 1.515], [7.037, 4.796, 5.866], [0.305, 0.62, 9.827], [7.848, 4.075, 3.247], [4.615, 3.419, 5.115], [4.278, 6.655, 4.139], [4.2, 2.208, 1.504], [8.077, 0.122, 5.876], [7.206, 2.008, 1.436], [2.276, 5.998, 8.441], [6.803, 2.264, 6.934], [2.808, 8.765, 4.937], [3.703, 0.701, 6.128], [1.395, 8.144, 10.16], [3.759, 4.266, 10.042], [7.842, 0.857, 9.192], [1.368, 3.064, 8.536], [2.658, 10.286, 1.052]], "O": [[2.299, 7.819, 2.491], [1.884, 2.735, 5.783], [0.411, 10.028, 5.506], [3.111, 6.379, 0.705], [3.001, 0.919, 9.065], [3.921, 2.784, 7.572], [4.668, 6.976, 9.312], [8.951, 2.925, 5.341], [10.33, 8.973, 1.772], [4.535, 9.551, 8.53], [3.017, 4.394, 2.494], [8.227, 3.648, 8.658], [1.861, 1.422, 3.084], [8.496, 8.512, 4.85], [0.403, 3.65, 3.112], [4.207, 0.185, 3.297], [8.98, 7.293, 10.407], [5.339, 8.205, 1.998]], "Si": [[8.314, 7.059, 4.097], [5.521, 6.894, 2.883], [3.283, 10.457, 7.666], [5.409, 8.084, 8.424], [7.206, 2.348, 8.619], [6.636, 5.805, 7.211], [8.935, 8.282, 1.354], [1.416, 1.902, 9.712], [5.885, 3.609, 6.331], [8.344, 4.386, 4.828], [9.483, 0.409, 8.679], [8.418, 3.134, 1.926], [7.473, 5.369, 2.141], [1.471, 8.952, 6.049], [1.127, 4.743, 8.459], [4.008, 9.991, 4.884], [3.129, 0.929, 2.19], [8.183, 0.644, 1.962], [9.779, 5.66, 0.482], [3.169, 3.53, 1.043], [7.238, 9.787, 4.724], [1.753, 7.197, 1.06], [8.393, 7.861, 8.83], [3.451, 5.937, 9.661], [9.129, 4.92, 8.208], [0.704, 2.308, 2.305], [2.644, 7.32, 3.997], [4.678, 3.581, 8.786], [3.442, 2.476, 6.028], [5.697, 1.889, 0.682], [8.346, 1.694, 6.302], [5.448, 7.524, 5.263], [7.046, 10.054, 10.049]]}}, "run_times": ["melt and quench on the learned potential PET-MAD-S 1.6, 6 runs (96 to 101 atoms): 3,191 to 3,354 s each on 4 vCPUs (Intel Xeon).", "r²SCAN+rVV10 relaxation in VASP, 6 runs (96 to 101 atoms): 212 to 327 s each on 16 vCPUs (AMD EPYC, Intel Xeon).", "r²SCAN response to a field in VASP, 4 runs (96 to 101 atoms): 388 to 827 s each on 16 vCPUs (AMD EPYC, Intel Xeon).", "r²SCAN+rVV10 force constants in VASP, 4 runs (96 to 101 atoms): 318 to 571 s each on 16 vCPUs (AMD EPYC, Intel Xeon).", "r²SCAN+rVV10 elastic constants in VASP, 6 runs (96 to 101 atoms): 555 to 867 s each on 16 vCPUs (AMD EPYC, Intel Xeon).", "HSE06 levels in VASP, 4 runs (96 to 101 atoms): 75 to 130 s each on 16 vCPUs (AMD EPYC, Intel Xeon).", "r²SCAN optical spectrum in VASP, 4 runs (96 to 101 atoms): 351 to 425 s each on 16 vCPUs (AMD EPYC, Intel Xeon)."]}